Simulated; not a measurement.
{"formula": "HoAl3", "space_group": "R-3m", "property": "Seebeck coefficient against doping and temperature", "of": {"carriers": "electrons"}, "method": {"name": "Boltzmann equation at a constant relaxation time, on r²SCAN's bands with spin–orbit coupling", "program": "VASP 6.6.1 and BoltzTraP2 26.3.1", "known_error": "In our tests on six undoped semimetals at 300 K, it had the wrong sign in four, and missed the measured coefficients by 9 to 177 μV/K. In later tests with our DFT code on ScAs and WSi₂, whose bands overlap by over 1 eV, it had the right signs, and missed their small coefficients by up to 7 μV/K. Our only test on a doped crystal whose bands overlap by over 0.1 eV in r²SCAN was Cu₃SbSe₄, which is really a semiconductor, and there it missed measured coefficients by up to 340 μV/K."}, "notes": ["The bands are VASP's, with its own PAW files, since our DFT code can't give spin–orbit coupling with the PAW files that we made to hold 4f in the core. So their gap without the coupling can differ from the ground state's.", "Each mass is that of one parabolic band with as many electrons and the same conductivity or Seebeck coefficient. Those are of the electrons alone, and count the undoped crystal's own among them.", "The values without an axis are for grains of all orientations side by side.", "While one sign of carrier conducts, the coefficient depends on how the relaxation time changes with energy, and not on its length. The second set of values has scattering in proportion to the density of states, which in doped crystals missed measurements by more, nearly always falling short, and sometimes had the wrong sign. Among undoped semimetals it had the measured sign in CoSi, NbP, NbAs, TaAs and ScAs, but on r²SCAN's bands not in Fe₂VAl.", "Doping only moves the Fermi level in the static crystal's bands, which is crude at 10²¹ per cm³. Phonon drag and polarons are left out, and whether the crystal can be so doped or so heated isn't calculated.", "The remaining notes are on the crystal's structure and ground state.", "Ho is calculated as trivalent, with its 4f electrons held in the core, so their moment and levels are left out. Its PAW file is pslibrary's, regenerated with an added f projector that was set by agreement with VASP."], "caution": "Some of these results are doubtful; see the notes after them.", "structure": {"cell": {"a": 6.127, "c": 21.019}, "sites": [["Ho", "3a", 0, 0, 0], ["Ho", "6c", 0, 0, 0.2183], ["Al", "9e", 0.5, 0, 0], ["Al", "18h", 0.1476, 0.8524, 0.5564]], "relaxed_in": "r²SCAN", "starting_structure": "a calculated one from the Materials Project"}, "values": {"seebeck_coefficient_microvolt_per_K": null}, "ground_state": {"method": "r²SCAN", "program": "our DFT code", "energy_above_hull_meV_per_atom": 0, "magnetic_order_without_4f_moments": "none"}, "notes_on_the_results": {"notes": ["The interpolation misses further points by about 26 meV and puts a band edge 42 meV beyond every calculated level, which is more than our check allows. So the figures are only a guide, and aren't counted as this crystal's values.", "The undoped crystal's own electrons and holes change the coefficient by 10 μV/K or more up to 10²¹ per cm³ at 300 K, up to 10²¹ at 600 K and up to 10²¹ at 900 K, and the second set's often at heavier doping and lower temperature too. Those values, of which some even have their sign reversed, hang on the overlap, and on giving electrons and holes the same relaxation time. r²SCAN can close a real gap.", "The bands have an overlap of 1.64 eV, against an overlap of 1.64 eV without spin–orbit coupling. A narrow gap or an overlap can change much with the method, and these results with it. The 4f electrons of Ho are held in the core. That leaves out their moments, which would scatter the carriers, and their levels, which may lie in the gap and trap them.", "Within 0.3 eV of their bottom, the conduction bands have minima at the zone-boundary point k = (0, 0, 1.5) (one valley). Here k is in the reciprocal axes of the conventional cell. Valleys with a barrier of under 15 meV between them count as one.", "BoltzTraP2 interpolated the bands from 687 k-points that symmetry leaves distinct, and misses further points in and around the overlap by about 26 meV.", "If the real crystal has a gap, even HSE06 may leave it too narrow or closed, since the structure was relaxed without one, which can move the bonds that set it.", "The undoped values hang on the overlap, and the coefficient above all on the assumption that electrons and holes have the same relaxation time. At 600 and 900 K the two sets disagree even in its sign, so the bands alone don't settle it.", "No doping that was calculated gives the coefficient the carriers' own sign, so they have no power factor."]}, "run_times": {"this_property": ["VASP, r²SCAN single point, 2 runs (12 atoms): 46 s (25 k-points, light settings) and 3.4 min (245 k-points) on 4 vCPUs (Intel Xeon).", "VASP, r²SCAN single point with band energies (12 atoms, 200 k-points, bands at 90 k-points): 2.4 min on 16 vCPUs (AMD EPYC).", "VASP, r²SCAN+SOC single point with band energies, 4 runs (12 atoms, 245 k-points): from 13 min (bands at 28 k-points) to 45 min (bands at 259 k-points) on 16 vCPUs (AMD EPYC), summing to 2.2 h.", "BoltzTraP2, band interpolation and Boltzmann transport (12 atoms, 14 bands, 687 irreducible k-points): 28 s on 4 vCPUs (AMD EPYC).", "BoltzTraP2, band interpolation and search for valleys (12 atoms, 14 bands, 687 irreducible k-points): 17 s on 4 vCPUs (AMD EPYC).", "Together these used 36 vCPU-hours."]}}